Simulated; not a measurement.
{"formula": "MgGa2SnAs4", "space_group": "I-42m", "property": "point defect", "of": {"defect": "Sn on Ga's site"}, "method": {"name": "DD-RSH-CAM supercell at one k-point, with the atoms held where r²SCAN+rVV10 left them after a search in PBEsol, and corrected for its size", "program": "VASP 6.6.1, with our DFT code for the band gap and the permittivities, and pydefect 0.10.1 for the correction", "known_error": "This sort of defect wasn't checked systematically, but donors' levels deeper than 0.1 eV were 0.4 eV from measured ones on average, and anion vacancies' 0.2 eV."}, "notes": ["Charges from +1 to −1 were calculated, in a supercell of 48 atoms whose images lie 10.9 Å apart. There, at one mean-value k-point, away from Γ, VASP relaxed eleven defect structures with PBEsol, and then, with r²SCAN+rVV10, the best at each charge that the defect held. A relaxation stops, often at its first step in the second functional, once it is predicted to gain under 4 meV more in the first or 8 meV in the second, and that gain is counted. One that runs out of steps may have up to 50 meV left. The size correction (after Kumagai and Oba) uses a static permittivity of 13.2 to 13.4 by axis.", "Only the nearest neighbours are listed, so longer bonds may be left out.", "A shallow level's depth isn't the hybrid's own, since the model takes its mass and permittivity from the study in r²SCAN.", "The remaining notes are on the crystal's structure and ground state.", "With spin–orbit coupling a gap in r²SCAN+rVV10 is usually too narrow, so it needn't be nearer the real one than the gap without."], "caution": "The crystal's structure or ground state is in some doubt; see the notes after the results.", "values": {"host_band_gap_eV": 1.32, "stable_charges": [1, 0], "transition_levels": [{"charges": "+1/0", "above_valence_band_eV": 1.32, "below_conduction_band_eV": 0.0, "kind": "shallow donor"}]}, "structure": {"cell": {"a": 5.819, "c": 11.735}, "sites": [["Mg", "2a", 0, 0, 0], ["Ga", "4d", 0, 0.5, 0.25], ["Sn", "2b", 0, 0, 0.5], ["As", "8i", 0.2471, 0.2471, 0.1333]], "relaxed_in": "r²SCAN+rVV10", "starting_structure": "a calculated one from the Alexandria database"}, "ground_state": {"method": "r²SCAN+rVV10", "program": "our DFT code", "energy_above_hull_meV_per_atom": 24, "magnetic_order": "none"}, "notes_on_the_results": {"notes": ["VASP then ran DD-RSH-CAM on two of the defect's structures and on the perfect cell, with the atoms held. Those are the states that were stable in r²SCAN or might become so, and the hybrid hasn't tested any other charge. The valence-band top is the perfect cell's highest level, moved by r²SCAN's step from its k-point to the true top, and the gap of 1.3 eV is DD-RSH-CAM's by our DFT code. These values leave out spin–orbit coupling, which narrows the ground state's gap by 0.10 eV. DD-RSH-CAM's share of exact exchange falls from 100% at short range to 9% at long range, which is the inverse of the crystal's electronic permittivity, and is half way between at 0.4 Å.", "As the Fermi level rises through the gap, the defect's charge goes from +1 to 0. (+1/0) is shallow: no deeper state of its electron was found, and a hydrogen-like model with a calculated band mass of 0.086 free-electron masses binds it by under 0.01 eV. No negative state was found to be stable in the gap.", "Counting from the valence-band top, the study from r²SCAN+rVV10's energies, in HSE06's gap of 1.2 eV, has (+1/0) shallow, under 0.01 eV from the conduction-band bottom by a hydrogen-like model.", "At a charge of +1, it has 4 As at 2.62 Å, where Ga had 4 As at 2.47 Å.", "The remaining notes are on the crystal's structure and ground state.", "At its size, the gap in r²SCAN+rVV10 is typically 20 to 40% too narrow, by our tests, and can be under half the real one."]}, "run_times": {"this_property": ["Our DFT code, r²SCAN DFPT permittivity and Born charges with their ground state (8 atoms, 147 k-points, further k-points of its own for the field's response): 46 s on 16 vCPUs (AMD EPYC).", "Our DFT code, RPA@r²SCAN dielectric matrix at one q-point with its ground state (8 atoms, 4 k-points, 829 empty bands, 150 eV screening cutoff): 29 s on 16 vCPUs (AMD EPYC).", "Our DFT code, DD-RSH-CAM single point (8 atoms, 75 k-points): 70 s on 16 vCPUs (Intel Xeon).", "Our DFT code, DD-RSH-CAM's screened stand-in single point with band energies (8 atoms, 75 k-points, bands at 1 k-point): 42 s on 16 vCPUs (Intel Xeon).", "Our DFT code, r²SCAN single point, 2 runs (8 atoms): 5 s (75 k-points) and 13 s (200 k-points) on 4 vCPUs (Intel Xeon).", "Our DFT code, r²SCAN single point with band energies, 3 runs (8 atoms): from 6 s (5×5×5 k-mesh, bands at 4 k-points) to 12 s (147 k-points, bands at 70 k-points) on 4 vCPUs, summing to 28 s.", "Our DFT code, HSE06 single point with band energies (8 atoms, 75 k-points, bands at 1 k-point): 58 s on 16 vCPUs (Intel Xeon).", "Our DFT code, r²SCAN DFPT Γ-point phonons, permittivity and Born charges with their ground state (8 atoms, 147 k-points, further k-points of its own for the field's response): 62 s on 16 vCPUs (AMD EPYC).", "pydefect, finite-size charge corrections, 11 runs: 2 to 3 s each on 4 vCPUs (Intel Xeon), summing to 23 s.", "Its runs, timed or not, include those on the perfect crystal, and the semilocal search for the defect's structures."]}}